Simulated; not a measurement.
{"step": "SiIOCH(CH3)2* → SiOCH(CH3)2* + I*", "face": "C54-TiSi₂(111)", "about": "Part of a network of reactions for the thermal atomic layer deposition of TiSi2 on itself. The slab was cut from the crystal at rev-vdW-DF2's lattice (a = 4.805, b = 8.267, c = 8.541 Å), and is 6.9 Å thick, with its lowest 42% of atoms held and Si outermost. In rev-vdW-DF2 it had the lowest surface energy of 26 endings of 9 low-index faces that aren't polar, each in its smallest cell, at chemical potentials midway between those of the film's equilibria with its two neighbouring solids. In rev-vdW-DF2's tests of this slab with Cl, CO and an adatom, a finer k-mesh than the energies' moved an energy of adsorption by up to 0.01 eV (1.1%), a wider cell (where the site was the same) by 0.006 eV (0.5%), and more held layers by 0.04 eV (3.5%), where the percentages are of those energies' mean size. The film is taken to be this form of the crystal, though it may grow in another, or be amorphous.", "method": "Plane-wave PAW DFT in our DFT code. rev-vdW-DF2 made the structures and vibrations, from starts that learned potentials proposed, and r²SCAN+rVV10, optB88-vdW and RPBE are single points on those structures. optB88-vdW is close kin to rev-vdW-DF2, so their agreement shows little, and RPBE has no dispersion, so it binds large fragments too weakly. A star marks what is adsorbed. Each fragment is alone in its cell on a clean face, where a film that grows is crowded and rough. Energies are electronic, with no zero-point energy unless they say so. The slab is Ti24Si48, with its lowest 30 atoms held, in a cell of 1.36 nm² by 25 Å, with a dipole correction. Its k-mesh is 2×2 shifted for structures and 3×3 for energies, which are extrapolated from a Gaussian smearing of 0.2 eV. Each energy had a search for lower electronic states. rev-vdW-DF2's also tested for a magnet, and the other methods have spin only where it found one. Wavenumbers are with the slab held still, so by the reduced mass the stretch of a bond to one of its atoms is too low, by up to about half where that atom is much the lighter. Reactants and products are each at their lowest found, and apart, from runs that aren't among those timed here. Atoms count as bonded within 1.22 times the sum of their covalent radii plus 0.1 Å, and hollows of different stacking aren't told apart.", "search": "The learned potential PET-MAD began 18 scans and 40 guesses with the bonds half made, and refined the lowest, which it also tried at 24 other places. Another learned potential climbed from 32 copies of the lowest tops. A second search began from a low pose of SiIOCH(CH3)2* that DFT had relaxed, and DFT also tried pulling that apart. DFT tried 3 of the lowest paths, and a lower one may exist. Moves between sites and conformers are taken to be faster than the step. One calculator jumped between all these structures, which is the likely cause of any warning on its trajectory's energy.", "known_errors": ["Against 15 barriers of small molecules on Ru, Rh, Ir and NiAl, derived from measurements (three are those of functionals that match molecular beams, one of them RPBE), the mean absolute error was 0.41 eV (46% of the mean size) in rev-vdW-DF2, 0.50 (55%) in r²SCAN+rVV10, 0.35 (39%) in optB88-vdW and 0.16 (18%) in RPBE. On average rev-vdW-DF2 put the 7 from the gas 0.56 eV (77%) too low, the 5 splittings on the surface 0.29 eV (31%) too low and the 3 recombinations 0.28 eV (22%) too high. In rev-vdW-DF2, 29 differences between them of over 0.2 eV (0.87 on average) were 58% off, and 86% had the right sign. So rev-vdW-DF2 missed our pass mark (0.2 eV and 25%, with differences under 50% off and 85% right in sign). RPBE met it. Trends between faces are barely tested. No measured case had a halogen, a precursor or a large ligand, or was on Mo or a silicide.", "A random 162 steps were searched again on PET-MAD alone, about three times as hard and from another seed. In rev-vdW-DF2 its top was over 0.1 eV lower (about 14% of a typical barrier) in 24, and that much higher in 11. Only 10 of the lower ones were converged saddles that lead to the products, and those were at most 0.5 eV lower.", "As a test of the program alone, VASP made r²SCAN+rVV10 single points on the same structures for 1099 steps of smaller fragments without spin. Its barriers differed from our DFT code's by a mean 0.004 eV (0.6% of their mean size), and by at most 0.03."], "outcome": "On the lowest proposed path DFT found no saddle, and its start relaxed straight to the products. The top is no stationary point: DFT relaxed it with its reacting coordinates held where PET-MAD's path was highest, and with springs on any other bond within the adsorbate that was about to part.", "top_above_the_reactants_eV": {"r²SCAN+rVV10": 0.45, "optB88-vdW": 0.41, "RPBE": 0.6}, "reaction_energy_eV": {"rev-vdW-DF2": 0.0, "r²SCAN+rVV10": 0.06, "optB88-vdW": 0.11, "RPBE": 0.11, "range": "0.11 eV, of values near zero (0.11 eV without RPBE)", "signs": "too near zero to tell"}, "rates": {"about": "By transition-state theory, at kT/h over the highest in free energy of the top and the two sides, with no tunnelling, diffusion or count of equivalent paths. Where two fragments meet, a constant is per site, and is to be multiplied by both coverages. The adsorbate's atoms vibrate harmonically on a rigid slab, with imaginary modes and those under 50 cm⁻¹ raised to that, which understates the entropy of what is loosely bound.", "°C": [200, 300, 400], "forward": {"rev-vdW-DF2_zero_point_change_to_the_top_eV": -0.03, "rev-vdW-DF2_prefactor_over_the_top_at_300_°C_per_s": "2.2e+12", "log10_rate_constant_per_s": {"rev-vdW-DF2": [9.3, 9.9, 10.3], "r²SCAN+rVV10": [7.9, 8.7, 9.3], "optB88-vdW": [8.3, 9.0, 9.5], "RPBE": [6.3, 7.4, 8.1], "range": [3.0, 2.5, 2.2], "range_without_RPBE": [1.4, 1.2, 1.0]}}, "backward": {"rev-vdW-DF2_zero_point_change_to_the_top_eV": -0.02, "rev-vdW-DF2_prefactor_over_the_top_at_300_°C_per_s": "2.1e+12", "log10_rate_constant_per_s": {"rev-vdW-DF2": [9.2, 9.8, 10.2], "r²SCAN+rVV10": [8.4, 9.1, 9.6], "optB88-vdW": [9.4, 9.9, 10.3], "RPBE": [7.3, 8.2, 8.8], "range": [2.1, 1.7, 1.5], "range_without_RPBE": [1.0, 0.8, 0.7]}}}, "in_rev-vdW-DF2": {"apart": {"SiIOCH(CH3)2*": "Si to 2 Si and 1 Ti", "SiOCH(CH3)2*": "Si to 3 Si and 2 Ti", "I*": "I to 1 Si and 1 Ti"}, "along_the_path": {"top": {"eV_against_the_top_on_the_structures_mesh": 0.0, "parting_Si12–I13_Å": 3.31, "bonded": "Si to 2 Si and 2 Ti; I to 1 Ti"}, "after": {"eV_against_the_top_on_the_structures_mesh": -0.33, "parting_Si12–I13_Å": 4.4, "bonded": "Si to 3 Si and 2 Ti; I to 1 Si and 1 Ti"}}, "at_the_top": {"bonds_to_the_slab_Å": {"Si12–Si(s)": [2.48, 2.64], "Si12–Ti(s)": [2.52, 2.94], "I13–Ti(s)": [2.98]}, "own_bonds_Å": {"C1–C5": 1.52, "C5–C7": 1.52, "C5–O11": 1.46, "O11–Si12": 1.65}, "bader_charge_e": -0.48, "bader_charges_e": {"C1": 0.03, "C5": 0.45, "C7": 0.03, "O11": -1.34, "Si12": 0.78, "I13": -0.43}, "work_function_eV": {"clean": 4.68, "with_it": 4.57}, "d_band_centre_of_the_bonded_atoms_when_clean_eV": 1.1, "largest_move_of_a_slab_atom_Å": 0.22, "wavenumbers_cm-1": "22 32 36 59 74 88 104 113 124 177 210 240 268 353 398 454 675 864 900 915 945 1071 1126 1153 1305 1314 1349 1365 1420 1424 1436 1448 2812 2936 2945 3003 3014 3019 3021", "structure_Å": "C1 0.00 0.00 3.24; H2 -0.09 1.03 3.63; H3 0.83 -0.01 2.52; H4 0.25 -0.67 4.08; C5 -1.31 -0.42 2.60; H6 -1.50 0.23 1.72; C7 -2.49 -0.34 3.55; H8 -3.43 -0.60 3.04; H9 -2.34 -1.04 4.39; H10 -2.57 0.68 3.95; O11 -1.16 -1.79 2.11; Si12 -1.66 -2.47 0.69; I13 -4.58 -3.41 1.95; Ti(s) -2.31 -2.21 -1.73; Ti(s) 0.68 -2.99 -1.01; Si(s) -0.40 -0.65 -0.75; Si(s) -0.89 -4.76 0.13; Ti(s) -5.31 -3.00 -0.91"}}, "notes": ["Another path has a saddle in rev-vdW-DF2, at +0.14 eV from this top."], "run_times": ["a search for a fragment's poses with the learned potential PET-MAD (85 atoms): 752 s on 16 vCPUs (AMD EPYC).", "a search for a step's saddles with the learned potential PET-MAD, 2 runs (85 atoms): 475 to 742 s each on 16 vCPUs (AMD EPYC).", "rev-vdW-DF2 search for a saddle and its ends in our DFT code, with the learned potential PET-MAD choosing the steps, 4 runs (85 atoms): 139 to 1,565 s each on 16 vCPUs (AMD EPYC, Intel Xeon).", "rev-vdW-DF2 relaxation of a slab in our DFT code (72 atoms): 25 s on 16 vCPUs (AMD EPYC).", "rev-vdW-DF2 single point on a slab in our DFT code, with a search for lower electronic states, 3 runs (72 to 85 atoms): 14 to 377 s each on 16 vCPUs (AMD EPYC).", "r²SCAN+rVV10 single point on a slab in our DFT code, with a search for lower electronic states, 2 runs (72 to 85 atoms): 85 to 152 s each on 16 vCPUs (AMD EPYC).", "optB88-vdW single point on a slab in our DFT code, with a search for lower electronic states, 2 runs (72 to 85 atoms): 27 to 59 s each on 16 vCPUs (AMD EPYC, Intel Xeon).", "RPBE single point on a slab in our DFT code, with a search for lower electronic states, 2 runs (72 to 85 atoms): 19 to 45 s each on 16 vCPUs (AMD EPYC).", "searches for saddles and their ends with a learned potential, and not DFT (85 atoms): 40 s on one shared H100.", "rev-vdW-DF2 force constants of an adsorbate by finite differences in our DFT code, 3 runs (85 atoms): 448 to 872 s each on 16 vCPUs (Intel Xeon)."]}